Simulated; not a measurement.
{"series": "the dangling bonds of one stack, in a stack of Al-doped HfO₂/SiO₂ on Si(001)", "what_changes": "its site", "about": "These values are gathered from the members' own records, and the series may have further members that aren't given here. A pair of members is compared in the methods that have both. The methods disagree on it if two put it in opposite orders, each by more than any stated margin, and it's otherwise too close to tell if one is within that margin. Signs are counted likewise. A percentage is null where the mean size is within the margin. Agreement between methods doesn't show that they're right.", "quantities": [{"quantity": "the level +1/0, in eV over the valence edge of Si", "methods_and_checks": ["Plane-wave PAW DFT, with waves that fade out about a cutoff of 510 eV and end at 561, the one k-point (¼, ¼, ¼) and 0.01 eV of Gaussian smearing. The meta-GGA r²SCAN and the screened hybrid HSE06 each relaxed all the atoms, at a fixed lattice. Each cell is a periodic stack of 200 to 350 atoms or so, and a charge's images are corrected for in a model of layered dielectrics. Each charge has the lowest form that a search found near that site with the charge kept at the defect. Where a level lies outside the stack's gap, one of its charges is only metastable, and may lie several eV over a form that gives its carrier to the bands. A layer's band edges are calculated apart, in the same functional on a k-mesh, and lined up by the potential at its inner atoms. They are the bulk material's, and lack a thin layer's confinement, though a monolayer's are those of the lone sheet. A crystal's have r²SCAN's shift from spin–orbit coupling, which nothing else has, and a glass's lie in the tails of its bands. Against 10 measured levels of dangling bonds at Si and SiC under SiO₂, HSE06 was 0.58 eV off on average (28% of the gap). That failed our check, as it did no better between like cases than predicting no change. On Si its +1/0 levels were on average 0.31 eV too low (28%), and its 0/−1 levels 0.13 eV too high (12%). On SiC those of a C adatom over a second-layer C, which may not be the measured centre, were 2.01 eV too high (62%). Against 46 measured levels of main-group defects in bulk crystals, placed in the middle of such stacks' channels, HSE06 gave a value for 43, and was 0.13 eV off on average (7% of the gap). That missed our marks, but beat predicting no change between like cases. Against 24 measured levels of transition metals placed likewise, HSE06 was 0.18 eV off on average (13% of the gap). That passed our check. Against 9 measured levels in insulators, which are less surely assigned, HSE06 gave a value for 7, and was 0.54 eV off on average (8% of the insulator's calculated gap), mostly too low. That missed our marks, but beat predicting no change between like cases. Against 36 measured valence offsets at insulators, HSE06 was 0.73 eV off on average (36% of their size), mostly too low. That missed our marks, but beat predicting no change between like cases. HSE06's isotropic hyperfine couplings were a median of 22% from 9 measured ones. That missed our marks, but beat predicting no change between like cases."], "members": [{"member": "a dangling bond on Si, backed by three Si, 0.7 Å into the Si from interface 1, the upper (001) face of Si under SiO₂ (at H107)", "HSE06": 0.02, "HISS": 0.12, "TASK": -0.29, "r²SCAN": -0.16}, {"member": "a dangling bond on Si, backed by three Si, 0.7 Å into the Si from interface 4, the lower (001) face of Si under SiO₂ (at H114)", "HSE06": 0.08, "HISS": 0.19, "TASK": -0.19, "r²SCAN": -0.15}, {"member": "a dangling bond on Si, backed by two Si and one O, 0.5 Å into the Si from interface 4, the lower (001) face of Si under SiO₂ (at H116)", "HSE06": 0.27, "HISS": 0.39, "TASK": -0.16, "r²SCAN": 0.0}, {"member": "a dangling bond on Si, backed by two Si and one O, 0.6 Å into the Si from interface 1, the upper (001) face of Si under SiO₂ (at H101)", "HSE06": 0.3, "HISS": 0.42, "TASK": -0.11, "r²SCAN": 0.07}], "agreement": {"margin": 0.05, "HISS against HSE06": {"on_each_member's_sign": {"agree": 3, "disagree": 0, "too_close_to_tell": 1}, "on_each_pair's_order": {"agree": 5, "disagree": 0, "too_close_to_tell": 1}, "mean_difference": 0.112, "mean_absolute_difference_as_percent_of_the_mean_size": 67.2, "mean_absolute_difference_in_changes_between_members_as_percent_of_their_mean_size": 6.8}, "TASK against HSE06": {"on_each_member's_sign": {"agree": 0, "disagree": 3, "too_close_to_tell": 1}, "on_each_pair's_order": {"agree": 4, "disagree": 0, "too_close_to_tell": 2}, "mean_difference": -0.355, "mean_absolute_difference_as_percent_of_the_mean_size": 211.9, "mean_absolute_difference_in_changes_between_members_as_percent_of_their_mean_size": 56.3}, "r²SCAN against HSE06": {"on_each_member's_sign": {"agree": 1, "disagree": 1, "too_close_to_tell": 2}, "on_each_pair's_order": {"agree": 4, "disagree": 0, "too_close_to_tell": 2}, "mean_difference": -0.227, "mean_absolute_difference_as_percent_of_the_mean_size": 135.8, "mean_absolute_difference_in_changes_between_members_as_percent_of_their_mean_size": 26.2}}}, {"quantity": "the level 0/−1, in eV over the valence edge of Si", "methods_and_checks": ["Plane-wave PAW DFT, with waves that fade out about a cutoff of 510 eV and end at 561, the one k-point (¼, ¼, ¼) and 0.01 eV of Gaussian smearing. The meta-GGA r²SCAN and the screened hybrid HSE06 each relaxed all the atoms, at a fixed lattice. Each cell is a periodic stack of 200 to 350 atoms or so, and a charge's images are corrected for in a model of layered dielectrics. Each charge has the lowest form that a search found near that site with the charge kept at the defect. Where a level lies outside the stack's gap, one of its charges is only metastable, and may lie several eV over a form that gives its carrier to the bands. A layer's band edges are calculated apart, in the same functional on a k-mesh, and lined up by the potential at its inner atoms. They are the bulk material's, and lack a thin layer's confinement, though a monolayer's are those of the lone sheet. A crystal's have r²SCAN's shift from spin–orbit coupling, which nothing else has, and a glass's lie in the tails of its bands. Against 10 measured levels of dangling bonds at Si and SiC under SiO₂, HSE06 was 0.58 eV off on average (28% of the gap). That failed our check, as it did no better between like cases than predicting no change. On Si its +1/0 levels were on average 0.31 eV too low (28%), and its 0/−1 levels 0.13 eV too high (12%). On SiC those of a C adatom over a second-layer C, which may not be the measured centre, were 2.01 eV too high (62%). Against 46 measured levels of main-group defects in bulk crystals, placed in the middle of such stacks' channels, HSE06 gave a value for 43, and was 0.13 eV off on average (7% of the gap). That missed our marks, but beat predicting no change between like cases. Against 24 measured levels of transition metals placed likewise, HSE06 was 0.18 eV off on average (13% of the gap). That passed our check. Against 9 measured levels in insulators, which are less surely assigned, HSE06 gave a value for 7, and was 0.54 eV off on average (8% of the insulator's calculated gap), mostly too low. That missed our marks, but beat predicting no change between like cases. Against 36 measured valence offsets at insulators, HSE06 was 0.73 eV off on average (36% of their size), mostly too low. That missed our marks, but beat predicting no change between like cases. HSE06's isotropic hyperfine couplings were a median of 22% from 9 measured ones. That missed our marks, but beat predicting no change between like cases."], "members": [{"member": "a dangling bond on Si, backed by three Si, 0.7 Å into the Si from interface 1, the upper (001) face of Si under SiO₂ (at H107)", "HSE06": 0.86, "HISS": 1.19, "TASK": 0.69, "r²SCAN": 0.59}, {"member": "a dangling bond on Si, backed by three Si, 0.7 Å into the Si from interface 4, the lower (001) face of Si under SiO₂ (at H114)", "HSE06": 0.97, "HISS": 1.31, "TASK": 0.85, "r²SCAN": 0.68}, {"member": "a dangling bond on Si, backed by two Si and one O, 0.5 Å into the Si from interface 4, the lower (001) face of Si under SiO₂ (at H116)", "HSE06": 1.13, "HISS": 1.49, "TASK": 0.88, "r²SCAN": 0.83}, {"member": "a dangling bond on Si, backed by two Si and one O, 0.6 Å into the Si from interface 1, the upper (001) face of Si under SiO₂ (at H101)", "HSE06": 1.2, "HISS": 1.56, "TASK": 0.98, "r²SCAN": 0.96}], "agreement": {"margin": 0.05, "HISS against HSE06": {"on_each_member's_sign": {"agree": 4, "disagree": 0}, "on_each_pair's_order": {"agree": 6, "disagree": 0}, "mean_difference": 0.348, "mean_absolute_difference_as_percent_of_the_mean_size": 33.4, "mean_absolute_difference_in_changes_between_members_as_percent_of_their_mean_size": 9.3}, "TASK against HSE06": {"on_each_member's_sign": {"agree": 4, "disagree": 0}, "on_each_pair's_order": {"agree": 5, "disagree": 0, "too_close_to_tell": 1}, "mean_difference": -0.19, "mean_absolute_difference_as_percent_of_the_mean_size": 18.3, "mean_absolute_difference_in_changes_between_members_as_percent_of_their_mean_size": 37.3}, "r²SCAN against HSE06": {"on_each_member's_sign": {"agree": 4, "disagree": 0}, "on_each_pair's_order": {"agree": 6, "disagree": 0}, "mean_difference": -0.275, "mean_absolute_difference_as_percent_of_the_mean_size": 26.4, "mean_absolute_difference_in_changes_between_members_as_percent_of_their_mean_size": 16.9}}}, {"quantity": "the formation energy of charge +1, in eV, from the site with its H, with atoms exchanged with their elements and the Fermi level at the valence edge of Si", "methods_and_checks": ["Plane-wave PAW DFT, with waves that fade out about a cutoff of 510 eV and end at 561, the one k-point (¼, ¼, ¼) and 0.01 eV of Gaussian smearing. The meta-GGA r²SCAN and the screened hybrid HSE06 each relaxed all the atoms, at a fixed lattice. Each cell is a periodic stack of 200 to 350 atoms or so, and a charge's images are corrected for in a model of layered dielectrics. Each charge has the lowest form that a search found near that site with the charge kept at the defect. Where a level lies outside the stack's gap, one of its charges is only metastable, and may lie several eV over a form that gives its carrier to the bands. A layer's band edges are calculated apart, in the same functional on a k-mesh, and lined up by the potential at its inner atoms. They are the bulk material's, and lack a thin layer's confinement, though a monolayer's are those of the lone sheet. A crystal's have r²SCAN's shift from spin–orbit coupling, which nothing else has, and a glass's lie in the tails of its bands. Against 10 measured levels of dangling bonds at Si and SiC under SiO₂, HSE06 was 0.58 eV off on average (28% of the gap). That failed our check, as it did no better between like cases than predicting no change. On Si its +1/0 levels were on average 0.31 eV too low (28%), and its 0/−1 levels 0.13 eV too high (12%). On SiC those of a C adatom over a second-layer C, which may not be the measured centre, were 2.01 eV too high (62%). Against 46 measured levels of main-group defects in bulk crystals, placed in the middle of such stacks' channels, HSE06 gave a value for 43, and was 0.13 eV off on average (7% of the gap). That missed our marks, but beat predicting no change between like cases. Against 24 measured levels of transition metals placed likewise, HSE06 was 0.18 eV off on average (13% of the gap). That passed our check. Against 9 measured levels in insulators, which are less surely assigned, HSE06 gave a value for 7, and was 0.54 eV off on average (8% of the insulator's calculated gap), mostly too low. That missed our marks, but beat predicting no change between like cases. Against 36 measured valence offsets at insulators, HSE06 was 0.73 eV off on average (36% of their size), mostly too low. That missed our marks, but beat predicting no change between like cases. HSE06's isotropic hyperfine couplings were a median of 22% from 9 measured ones. That missed our marks, but beat predicting no change between like cases."], "members": [{"member": "a dangling bond on Si, backed by three Si, 0.7 Å into the Si from interface 1, the upper (001) face of Si under SiO₂ (at H107)", "HSE06": 1.08, "HISS": 1.06, "r²SCAN": 1.2}, {"member": "a dangling bond on Si, backed by three Si, 0.7 Å into the Si from interface 4, the lower (001) face of Si under SiO₂ (at H114)", "HSE06": 1.0, "HISS": 0.97, "r²SCAN": 1.15}, {"member": "a dangling bond on Si, backed by two Si and one O, 0.5 Å into the Si from interface 4, the lower (001) face of Si under SiO₂ (at H116)", "HSE06": 1.11, "HISS": 1.06, "r²SCAN": 1.33}, {"member": "a dangling bond on Si, backed by two Si and one O, 0.6 Å into the Si from interface 1, the upper (001) face of Si under SiO₂ (at H101)", "HSE06": 1.07, "HISS": 1.03, "r²SCAN": 1.23}], "agreement": {"margin": 0.05, "all methods": {"on_each_member's_sign": {"agree": 4, "disagree": 0}, "on_each_pair's_order": {"agree": 2, "disagree": 0, "too_close_to_tell": 4}}, "HISS against HSE06": {"on_each_member's_sign": {"agree": 4, "disagree": 0}, "on_each_pair's_order": {"agree": 3, "disagree": 0, "too_close_to_tell": 3}, "mean_difference": -0.035, "mean_absolute_difference_as_percent_of_the_mean_size": 3.3, "mean_absolute_difference_in_changes_between_members_as_percent_of_their_mean_size": 29.4}, "r²SCAN against HSE06": {"on_each_member's_sign": {"agree": 4, "disagree": 0}, "on_each_pair's_order": {"agree": 2, "disagree": 0, "too_close_to_tell": 4}, "mean_difference": 0.162, "mean_absolute_difference_as_percent_of_the_mean_size": 15.3, "mean_absolute_difference_in_changes_between_members_as_percent_of_their_mean_size": 91.2}}}, {"quantity": "the formation energy of charge 0, in eV, from the site with its H, with atoms exchanged with their elements", "methods_and_checks": ["Plane-wave PAW DFT, with waves that fade out about a cutoff of 510 eV and end at 561, the one k-point (¼, ¼, ¼) and 0.01 eV of Gaussian smearing. The meta-GGA r²SCAN and the screened hybrid HSE06 each relaxed all the atoms, at a fixed lattice. Each cell is a periodic stack of 200 to 350 atoms or so, and a charge's images are corrected for in a model of layered dielectrics. Each charge has the lowest form that a search found near that site with the charge kept at the defect. Where a level lies outside the stack's gap, one of its charges is only metastable, and may lie several eV over a form that gives its carrier to the bands. A layer's band edges are calculated apart, in the same functional on a k-mesh, and lined up by the potential at its inner atoms. They are the bulk material's, and lack a thin layer's confinement, though a monolayer's are those of the lone sheet. A crystal's have r²SCAN's shift from spin–orbit coupling, which nothing else has, and a glass's lie in the tails of its bands. Against 10 measured levels of dangling bonds at Si and SiC under SiO₂, HSE06 was 0.58 eV off on average (28% of the gap). That failed our check, as it did no better between like cases than predicting no change. On Si its +1/0 levels were on average 0.31 eV too low (28%), and its 0/−1 levels 0.13 eV too high (12%). On SiC those of a C adatom over a second-layer C, which may not be the measured centre, were 2.01 eV too high (62%). Against 46 measured levels of main-group defects in bulk crystals, placed in the middle of such stacks' channels, HSE06 gave a value for 43, and was 0.13 eV off on average (7% of the gap). That missed our marks, but beat predicting no change between like cases. Against 24 measured levels of transition metals placed likewise, HSE06 was 0.18 eV off on average (13% of the gap). That passed our check. Against 9 measured levels in insulators, which are less surely assigned, HSE06 gave a value for 7, and was 0.54 eV off on average (8% of the insulator's calculated gap), mostly too low. That missed our marks, but beat predicting no change between like cases. Against 36 measured valence offsets at insulators, HSE06 was 0.73 eV off on average (36% of their size), mostly too low. That missed our marks, but beat predicting no change between like cases. HSE06's isotropic hyperfine couplings were a median of 22% from 9 measured ones. That missed our marks, but beat predicting no change between like cases."], "members": [{"member": "a dangling bond on Si, backed by three Si, 0.7 Å into the Si from interface 1, the upper (001) face of Si under SiO₂ (at H107)", "HSE06": 1.11, "HISS": 1.18, "r²SCAN": 1.05}, {"member": "a dangling bond on Si, backed by three Si, 0.7 Å into the Si from interface 4, the lower (001) face of Si under SiO₂ (at H114)", "HSE06": 1.08, "HISS": 1.16, "r²SCAN": 1.0}, {"member": "a dangling bond on Si, backed by two Si and one O, 0.5 Å into the Si from interface 4, the lower (001) face of Si under SiO₂ (at H116)", "HSE06": 1.38, "HISS": 1.45, "r²SCAN": 1.33}, {"member": "a dangling bond on Si, backed by two Si and one O, 0.6 Å into the Si from interface 1, the upper (001) face of Si under SiO₂ (at H101)", "HSE06": 1.38, "HISS": 1.45, "r²SCAN": 1.31}], "agreement": {"margin": 0.05, "all methods": {"on_each_member's_sign": {"agree": 4, "disagree": 0}, "on_each_pair's_order": {"agree": 4, "disagree": 0, "too_close_to_tell": 2}}, "HISS against HSE06": {"on_each_member's_sign": {"agree": 4, "disagree": 0}, "on_each_pair's_order": {"agree": 4, "disagree": 0, "too_close_to_tell": 2}, "mean_difference": 0.0725, "mean_absolute_difference_as_percent_of_the_mean_size": 5.9, "mean_absolute_difference_in_changes_between_members_as_percent_of_their_mean_size": 2.6}, "r²SCAN against HSE06": {"on_each_member's_sign": {"agree": 4, "disagree": 0}, "on_each_pair's_order": {"agree": 4, "disagree": 0, "too_close_to_tell": 2}, "mean_difference": -0.065, "mean_absolute_difference_as_percent_of_the_mean_size": 5.3, "mean_absolute_difference_in_changes_between_members_as_percent_of_their_mean_size": 8.5}}}, {"quantity": "the formation energy of charge −1, in eV, from the site with its H, with atoms exchanged with their elements and the Fermi level at the valence edge of Si", "methods_and_checks": ["Plane-wave PAW DFT, with waves that fade out about a cutoff of 510 eV and end at 561, the one k-point (¼, ¼, ¼) and 0.01 eV of Gaussian smearing. The meta-GGA r²SCAN and the screened hybrid HSE06 each relaxed all the atoms, at a fixed lattice. Each cell is a periodic stack of 200 to 350 atoms or so, and a charge's images are corrected for in a model of layered dielectrics. Each charge has the lowest form that a search found near that site with the charge kept at the defect. Where a level lies outside the stack's gap, one of its charges is only metastable, and may lie several eV over a form that gives its carrier to the bands. A layer's band edges are calculated apart, in the same functional on a k-mesh, and lined up by the potential at its inner atoms. They are the bulk material's, and lack a thin layer's confinement, though a monolayer's are those of the lone sheet. A crystal's have r²SCAN's shift from spin–orbit coupling, which nothing else has, and a glass's lie in the tails of its bands. Against 10 measured levels of dangling bonds at Si and SiC under SiO₂, HSE06 was 0.58 eV off on average (28% of the gap). That failed our check, as it did no better between like cases than predicting no change. On Si its +1/0 levels were on average 0.31 eV too low (28%), and its 0/−1 levels 0.13 eV too high (12%). On SiC those of a C adatom over a second-layer C, which may not be the measured centre, were 2.01 eV too high (62%). Against 46 measured levels of main-group defects in bulk crystals, placed in the middle of such stacks' channels, HSE06 gave a value for 43, and was 0.13 eV off on average (7% of the gap). That missed our marks, but beat predicting no change between like cases. Against 24 measured levels of transition metals placed likewise, HSE06 was 0.18 eV off on average (13% of the gap). That passed our check. Against 9 measured levels in insulators, which are less surely assigned, HSE06 gave a value for 7, and was 0.54 eV off on average (8% of the insulator's calculated gap), mostly too low. That missed our marks, but beat predicting no change between like cases. Against 36 measured valence offsets at insulators, HSE06 was 0.73 eV off on average (36% of their size), mostly too low. That missed our marks, but beat predicting no change between like cases. HSE06's isotropic hyperfine couplings were a median of 22% from 9 measured ones. That missed our marks, but beat predicting no change between like cases."], "members": [{"member": "a dangling bond on Si, backed by three Si, 0.7 Å into the Si from interface 1, the upper (001) face of Si under SiO₂ (at H107)", "HSE06": 1.96, "HISS": 2.38, "r²SCAN": 1.64}, {"member": "a dangling bond on Si, backed by three Si, 0.7 Å into the Si from interface 4, the lower (001) face of Si under SiO₂ (at H114)", "HSE06": 2.05, "HISS": 2.47, "r²SCAN": 1.68}, {"member": "a dangling bond on Si, backed by two Si and one O, 0.5 Å into the Si from interface 4, the lower (001) face of Si under SiO₂ (at H116)", "HSE06": 2.51, "HISS": 2.94, "r²SCAN": 2.15}, {"member": "a dangling bond on Si, backed by two Si and one O, 0.6 Å into the Si from interface 1, the upper (001) face of Si under SiO₂ (at H101)", "HSE06": 2.58, "HISS": 3.01, "r²SCAN": 2.27}], "agreement": {"margin": 0.05, "all methods": {"on_each_member's_sign": {"agree": 4, "disagree": 0}, "on_each_pair's_order": {"agree": 5, "disagree": 0, "too_close_to_tell": 1}}, "HISS against HSE06": {"on_each_member's_sign": {"agree": 4, "disagree": 0}, "on_each_pair's_order": {"agree": 6, "disagree": 0}, "mean_difference": 0.425, "mean_absolute_difference_as_percent_of_the_mean_size": 18.7, "mean_absolute_difference_in_changes_between_members_as_percent_of_their_mean_size": 1.7}, "r²SCAN against HSE06": {"on_each_member's_sign": {"agree": 4, "disagree": 0}, "on_each_pair's_order": {"agree": 5, "disagree": 0, "too_close_to_tell": 1}, "mean_difference": -0.34, "mean_absolute_difference_as_percent_of_the_mean_size": 14.9, "mean_absolute_difference_in_changes_between_members_as_percent_of_their_mean_size": 9.5}}}]}